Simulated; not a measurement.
{"formula": "NpO(SO4)", "space_group": "C2/c", "property": "magnetic ordering temperature, exchange couplings and magnons", "method": {"name": "r²SCAN+U (U = 1 eV on Np) fit to collinear orders' energies, with a classical Monte Carlo", "program": "The DFT code and UppASD 6.0.2", "known_error": "Our tests had too few crystals with such spins to give its error."}, "notes": ["These values belong to the calculated collinear order, which may well not be the real one, and another order would have others.", "The couplings are from the energies of collinear orders, with the relaxed crystal held. 20 runs were made, in cells of up to 28 atoms. The k-meshes have 24 to 45 points.", "The Curie–Weiss temperature is much rougher than an ordering temperature, and can have the wrong sign where couplings compete.", "With the same couplings, quantum spins S would have mean-field and Curie–Weiss temperatures (S + 1)/S times as large as these classical ones.", "With a U the couplings and magnons may still be too strong. Classical spins order too low, which can hide that in the temperature.", "The remaining notes are on the crystal's structure and ground state.", "The ground state's moments on neptunium are the spins alone, without the orbital moments that spin–orbit coupling brings. The real moments on neptunium, and their order, may be quite different, or they may vanish.", "With spin–orbit coupling a gap in r²SCAN+U is usually too narrow, so it needn't be nearer the real one than the gap without.", "r²SCAN+U can choose the wrong magnetic order, or give one to a crystal that really has none."], "caution": "The crystal's structure or ground state is in some doubt; see the notes after the results.", "structure": {"cell": {"a": 8.181, "b": 7.889, "c": 8.018, "beta": 119.94}, "sites": [["Np", "4a", 0, 0, 0], ["S", "4e", 0, 0.3881, 0.25], ["O", "4e", 0, 0.9301, 0.25], ["O", "8f", -0.0043, 0.2808, 0.0962], ["O", "8f", 0.1687, 0.4966, 0.3327]], "relaxed_in": "r²SCAN+U (U = 1 eV on Np)", "starting_structure": "a guess, made by putting other elements into another crystal's structure, and relaxing or resizing it with learned potentials"}, "values": {"neel_temperature_K": null}, "ground_state": {"method": "r²SCAN+U", "program": "dft", "energy_above_hull_meV_per_atom": 0, "magnetic_order": "antiferromagnetic"}, "notes_on_the_results": {"notes": ["Because of the f moments of Np, none of the figures below is given as a value.", "They are fitted to E = −Σ J e·e over pairs of unit vectors, so a positive J favours parallel spins. There are 10 couplings, out to 8.1 Å, which take in those of longer bonds. Of the couplings, 5 are too small to tell from none, and taken as none. The fit has no separate term for one bond within that reach, at 8.05 Å, so its coupling is either missing or taken in by others. The fit misses the energies by 0.00 meV per spin, where those energies span 1.0 meV per spin. The spins are Np 3.0 μB, by the orders' net moments. Spin–orbit coupling is left out, and the functional describes the f moments of Np badly, so what follows may be far from the truth.", "The chief couplings in meV, each with the first atom's number of such neighbours and how their spins lie: Np–Np −0.36 (2 at 4.01 Å, opposed), +0.02 (4 at 5.66 Å, opposed), +0.08 (2 at 5.68 Å, parallel), −0.07 (2 at 7.09 Å, opposed), +0.24 (2 at 8.02 Å, parallel).", "All of one atom's couplings add up to: Np +1.41 meV. In such a sum each counts as positive where it favours this order. In the model, parallel spins lie 0.76 meV per spin above this order, with the structure held.", "In the model this order is stable against every small turn, so no spiral, canting or other order lies lower.", "In a classical Monte Carlo (UppASD) it orders at 3.1 K, against 5.4 K in mean field. The Curie–Weiss temperature is −0.47 K for these classical spins.", "Magnons, by UppASD's linear spin-wave theory without anisotropy: their band is 1.4 meV wide, and long waves travel at 0.58 km/s in the fastest direction and 0.10 in the slowest.", "The remaining notes are on the crystal's structure and ground state.", "Learned potentials relaxed some other structures of this formula and put them higher, and DFT didn't calculate them, so one may still be lower."]}, "run_times": {"this_property": ["r²SCAN+U single point, 2 runs (14 atoms, 45 k-points, spin-polarised): 70 to 88 s each on 4 vCPUs (Intel Xeon).", "r²SCAN+U single point, 18 runs (28 atoms, spin-polarised): from 33 s (3×3×3 k-mesh) to 1.8 min (24 k-points) on 16 vCPUs (Intel Xeon), summing to 20 min.", "UppASD, classical Heisenberg Monte Carlo temperature scan with the model's ground state and spin waves (2 spins and 12 couplings per cell, supercells of some thousands of spins): 19 s on 16 vCPUs (Intel Xeon).", "Together these used 5.5 vCPU-hours."]}}